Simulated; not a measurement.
{"formula": "Ba3Pd2P3", "space_group": "Cmcm", "property": "orbital make-up of the electronic states", "method": {"name": "r²SCAN+rVV10, with Löwdin's projections of the states", "program": "our DFT code", "known_error": "In our tests on 61 crystals, our DFT code and VASP agreed within 0.05 eV on a centre and 1 point on a share nine times in ten, but another choice of orbitals often changes a share by 10 to 60% of itself, and typically moves a centre by 0.1 eV, or by 0.3 for an early metal's d and 0.7 for a metal's p."}, "notes": ["Our DFT code projects the states on free atoms' orbitals, made orthogonal by Löwdin's method, and our own script averages over energy, so counts and shares are approximate.", "A shell's centre is the mean energy of the middle 80% of its filled states, over all its element's atoms, and its marks are the means around their 10% and 90% points. Its count includes its share of the bonds, so a formally empty shell has one too.", "Energies are from the Fermi level, and states are counted down to −12 eV, or −17 for Ba 5p and P 3p. A shell may have gaps between its marks, so its centre is a mean and needn't be a level. Weight in a distant band can pull a mark far out, and the centre too.", "Densities of states are of both spins, and are converged to about 5%, except beside narrow peaks and in dips. Those at the Fermi level are averaged over about 0.1 eV, so beside a steep edge they take in its tail.", "The rest of the states lies in shells that aren't named, such as most elements' outer s, or in no orbital, as between the atoms. Most metals' empty p shells aren't projected on, so their neighbours' counts and shares take in part of that weight.", "The empty d shell of Ba is projected on for the shares, and not for the counts.", "The d shell of Ba is wide enough to take in part of the neighbours' states, so its weight at the Fermi level can be too high.", "These states are calculated without spin–orbit coupling, which would split Ba 5p."], "values": {"filled_shells": {"Ba 5p": {"electrons_per_atom": 6.0, "centre_eV": -13.28, "lower_mark_eV": -13.8, "upper_mark_eV": -12.2}, "Pd 4d": {"electrons_per_atom": 9.4, "centre_eV": -2.82, "lower_mark_eV": -4.1, "upper_mark_eV": -1.3}, "P 3p": {"electrons_per_atom": 4.3, "centre_eV": -2.53, "lower_mark_eV": -5.8, "upper_mark_eV": -0.4}}, "states_at_the_fermi_level_per_eV_per_atom": 0.27, "mean_states_per_eV_per_atom_in_ranges_from_the_fermi_level": {"−1.5 to 0 eV": 0.67, "−0.3 to 0 eV": 0.79, "0 to 0.3 eV": 0.16, "0 to 1.5 eV": 0.26}, "shares_at_the_fermi_level_percent": {"P 3p": 51, "Pd 4d": 24, "Ba 5d": 18, "the rest": 7}, "states_at_the_fermi_level_per_eV_per_atom_of_its_element": {"Ba 5d": 0.13, "Pd 4d": 0.26, "P 3p": 0.37}}, "structure": {"cell": {"a": 4.298, "b": 11.578, "c": 16.11}, "sites": [["Ba", "4c", 0, 0.0418, 0.25], ["Ba", "8f", 0, 0.343, 0.0949], ["Pd", "8f", 0, 0.3704, 0.6182], ["P", "4c", 0, 0.747, 0.25], ["P", "8f", 0, 0.0663, 0.0511]], "relaxed_in": "r²SCAN+rVV10", "starting_structure": "a calculated one from the Alexandria database"}, "ground_state": {"method": "r²SCAN+rVV10", "program": "our DFT code", "energy_above_hull_meV_per_atom": 65, "magnetic_order": "none"}, "notes_on_the_results": {"notes": ["Within 1.5 eV of the Fermi level the density of states, per eV and atom and averaged over about 0.1 eV, is highest (0.96) at −0.20 eV. It stays above half of that from −0.42 to −0.08 eV. Within 1.5 eV of the Fermi level it is lowest (0.11) at +0.40 eV."]}, "run_times": {"this_property": ["Our DFT code, r²SCAN+rVV10 single point with density of states, 2 runs (16 atoms, 243 k-points, 1,024-point k-mesh for the density of states): 52 to 54 s each on 16 vCPUs (AMD EPYC).", "Of these, the runs added for the analysis of the shells (methods run: r²SCAN+rVV10) used 14 vCPU-minutes.", "Of these, the runs added for the analysis of the Fermi level (methods run: r²SCAN+rVV10) used 14 vCPU-minutes.", "A calculation may also rest on runs that weren't added for it."]}}